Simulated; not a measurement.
{"formula": "YPdCuGa2", "space_group": "I-4m2", "property": "relaxed structure and formation energy", "method": {"name": "r²SCAN", "program": "dft", "known_error": "On alloys and other crystals with few anions or none in our tests, it missed measured formation enthalpies by 0.05 eV per atom and volumes by 1.5% on average. Its competing phases and elements may have used any of our builds. Put on one zero, their energies agreed within 0.13 meV per atom in nine of ten, but about one magnetic run in fifty ended in another state."}, "notes": ["A learned potential took the relaxation's first steps, and DFT finished it. No distortion of lower symmetry was looked for, except any that an order of spins or orbitals brings, so the crystal may be unstable against one.", "The hull is built from a list of measured and predicted phases of these elements, in the same method. Most of those were relaxed by a learned potential and then loosely by DFT, which in a few left the potential's cell as it was.", "In our tests the cohesive energies of 22 transition metals missed by 0.4 eV per atom on average, and a compound carries its elements' errors in proportion.", "The states at the Fermi level are averaged over about 0.1 eV.", "The formation energy is relative to hcp Y (ferromagnetic in r²SCAN, unlike the real metal; the moments lower that metal by about 40 meV per Y atom), fcc Pd (ferromagnetic in r²SCAN, unlike the real metal; the moments lower that metal by about 10 meV per Pd atom), fcc Cu and α-Ga.", "Our list of phases has no other structure of this formula, so none was compared."], "values": {"formation_energy_eV_per_atom": -0.633, "energy_above_hull_meV_per_atom": 52, "cohesive_energy_eV_per_atom": 4.19, "band_gap_eV": 0.0, "states_at_fermi_level_per_eV_per_atom": 0.56, "unenhanced_sommerfeld_coefficient_mJ_per_K2_per_mol_of_atoms": 1.32, "density_g_per_cm3": 7.49, "volume_Å3_per_atom": 17.67, "magnetic_order": "none", "dimensions_of_bonding": 3, "is_polar": false, "nearest_neighbours_Å": {"Cu–Ga": 2.46, "Pd–Ga": 2.46, "Y–Ga": 3.19}, "neighbours": {"Y": "8 Ga at 3.19 Å, 4 Pd at 3.30 Å and 4 Cu at 3.30 Å", "Pd": "4 Ga at 2.46 Å, 4 Cu at 2.94 Å and 4 Y at 3.30 Å [distorted cuboctahedron]", "Cu": "4 Ga at 2.46 Å, 4 Pd at 2.94 Å and 4 Y at 3.30 Å [distorted cuboctahedron]", "Ga": "2 Pd at 2.46 Å, 2 Cu at 2.46 Å, 1 Ga at 2.48 Å and 4 Y at 3.19 Å"}, "lowest_mixture_of_other_formulas": [{"formula": "YPdGa2", "space_group": "Cmcm", "share_of_atoms": 0.8, "formation_energy_eV_per_atom": -0.857, "structure_is_from": "the Materials Project"}, {"formula": "Cu", "share_of_atoms": 0.2}], "energy_above_that_mixture_meV_per_atom": 52}, "structure": {"cell": {"a": 4.155, "c": 10.234}, "sites": [["Y", "2a", 0, 0, 0], ["Pd", "2c", 0, 0.5, 0.25], ["Cu", "2d", 0, 0.5, 0.75], ["Ga", "4e", 0, 0, 0.3789]], "relaxed_in": "r²SCAN", "before_relaxation": {"source": "a calculated one from the Alexandria database", "space_group": "I-4m2", "cell": {"a": 4.176, "c": 10.42}, "sites": [["Y", "2a", 0, 0, 0], ["Pd", "2c", 0, 0.5, 0.25], ["Cu", "2d", 0, 0.5, 0.75], ["Ga", "4e", 0, 0, 0.3797]]}}, "notes_on_the_results": {"notes": ["No lower state came from starting with parallel or opposed spins."]}, "run_times": {"relaxation_and_ground_state": ["The learned potential PET-MAD, first guess at the structure, which DFT may not use (5 atoms): 11 s on 4 vCPUs (AMD EPYC).", "r²SCAN single point, 10 runs: from 7 s (5 atoms, 392 k-points, light settings) to 32 s (10 atoms, 200 k-points, spin-polarised, light settings) on 4 vCPUs, summing to 2.2 min.", "r²SCAN single point (10 atoms, 288 k-points, spin-polarised, light settings): 18 s on 16 vCPUs (AMD EPYC).", "r²SCAN relaxation (5 atoms, 512 k-points, 5 steps): 13 s on 4 vCPUs (Intel Xeon).", "r²SCAN single point with band energies (5 atoms, 512 k-points, bands at 210 k-points): 18 s on 4 vCPUs (AMD EPYC).", "Together these used 17 vCPU-minutes."]}}